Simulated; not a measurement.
{"material": "amorphous Si₄₀Al₃₀P₃₀ oxide", "nominal_atomic_percent": {"Al": 10.0, "O": 66.67, "P": 10.0, "Si": 13.33}, "how_its_cells_were_made": "The learned potential PET-MAD-S 1.6 cooled 6 melts of about 100 atoms (starting temperature 3900 to 4400 K) at 87 to 96 K/ps, with its pressure corrected to DFT's, to 45% of their starting temperature, and then to 300 K in a few ps. VASP, in r²SCAN+rVV10 without spin, then relaxed each glass's atoms and volume at 0 K. Springs kept the hot anions from pairing. So fast a quench leaves more disorder than a real glass has, and the composition may really crystallise or unmix.", "cell": "Number 6 of 6. One cell's values scatter about the glass's.", "atoms_in_the_cell": {"Al": 10, "O": 68, "P": 10, "Si": 14}, "structure": {"method": "A learned potential's quench, last relaxed in r²SCAN+rVV10 by our DFT code.", "cubic_cell_side_angstrom": 10.996, "positions_angstrom": {"Al": [[9.91, 1.94, 3.11], [3.64, 4.01, 1.76], [6.42, 6.12, 9.02], [10.42, 3.15, 9.06], [4.34, 1.98, 0.0], [3.14, 6.18, 5.4], [0.33, 1.07, 5.22], [3.13, 9.69, 3.42], [6.55, 0.47, 7.19], [6.93, 8.16, 0.5]], "O": [[2.46, 4.59, 8.9], [8.27, 6.09, 9.43], [3.64, 2.37, 9.53], [8.25, 4.51, 0.35], [4.06, 9.26, 1.94], [0.21, 8.23, 10.72], [10.76, 10.72, 4.27], [10.7, 7.28, 5.3], [5.16, 3.06, 1.24], [5.55, 0.57, 2.08], [10.16, 4.82, 4.84], [3.25, 9.79, 6.65], [2.58, 6.66, 3.8], [6.91, 7.43, 4.93], [6.3, 2.56, 3.59], [1.81, 7.26, 1.57], [2.76, 2.6, 7.2], [5.6, 8.7, 6.65], [3.72, 4.88, 0.13], [1.87, 9.17, 4.68], [8.2, 3.92, 6.25], [2.58, 0.27, 2.97], [4.43, 4.42, 3.36], [5.88, 4.1, 5.74], [10.59, 3.7, 7.29], [0.2, 6.14, 3.06], [9.94, 2.28, 4.96], [9.05, 0.49, 2.62], [1.32, 0.34, 0.64], [8.53, 9.23, 3.99], [2.06, 4.81, 2.16], [10.21, 9.0, 2.07], [6.6, 4.4, 8.2], [4.02, 2.51, 5.08], [4.54, 5.9, 8.93], [0.56, 1.91, 2.66], [2.4, 7.39, 6.42], [10.27, 10.5, 8.77], [3.82, 0.18, 0.11], [4.81, 6.49, 5.72], [8.25, 10.93, 7.32], [6.18, 7.07, 10.47], [4.48, 9.28, 4.4], [9.7, 2.53, 10.9], [6.08, 9.84, 0.19], [0.6, 0.74, 6.86], [7.02, 7.87, 2.24], [2.6, 9.06, 10.78], [5.49, 0.19, 5.89], [6.66, 2.19, 7.17], [7.58, 2.25, 1.23], [1.88, 10.82, 9.06], [0.93, 9.2, 7.14], [10.32, 4.79, 9.89], [6.77, 6.74, 7.33], [1.58, 2.34, 5.02], [2.88, 2.37, 1.33], [9.63, 6.52, 0.62], [8.89, 6.58, 3.61], [5.88, 10.67, 8.58], [2.62, 4.54, 5.66], [5.95, 1.38, 10.55], [2.36, 6.66, 10.03], [8.52, 8.75, 0.04], [9.31, 1.84, 8.49], [0.99, 2.47, 9.27], [8.14, 0.09, 9.84], [9.38, 3.42, 2.3]], "P": [[2.08, 8.85, 6.15], [3.38, 5.49, 9.78], [6.83, 3.66, 6.92], [9.16, 5.54, 10.49], [8.8, 3.13, 0.92], [9.0, 0.37, 8.58], [1.71, 6.17, 2.67], [2.7, 3.02, 5.74], [6.01, 7.29, 6.17], [10.23, 6.29, 4.35]], "Si": [[4.86, 10.39, 1.2], [9.86, 8.22, 0.66], [1.72, 7.76, 0.01], [7.8, 7.84, 3.62], [2.31, 10.62, 10.6], [5.19, 3.45, 4.38], [9.67, 10.12, 3.23], [6.49, 0.02, 9.99], [6.18, 2.08, 2.04], [9.79, 3.65, 5.94], [4.71, 9.82, 5.85], [1.82, 1.25, 1.95], [0.72, 10.62, 7.96], [2.4, 2.96, 8.77]]}}, "density": {"method": "The volume that VASP's r²SCAN+rVV10 gave after the learned potential's quench.", "known_error": "It was 4% from the measured density (root mean square) in 45 oxide glasses and dense films.", "g_per_cm3": 2.57}, "thermal_conductivity": {"method": "Calculated by the harmonic theory of Allen and Feldman, in r²SCAN+rVV10 without spin, by our plane-wave PAW DFT code. That relaxed the cell's atoms again at its volume, to 0.003 eV/Å, and found its force constants by perturbation theory, at 500 eV and Γ. They were interpolated to 4×4×4 wavevectors, with the long-ranged forces of the Born charges. A mode's diffusivity sums its couplings to the others by the heat flux, and we gave that sum's delta function a Gaussian's standard deviation of 1.5 meV, which is four spacings of the lower half of the modes. The modes have Bose–Einstein statistics, and the structure is frozen at every temperature. Anharmonicity, the long free paths of sound waves, any electrons' heat and a film's interfaces are left out.", "known_error": "It usually reads low, and it failed its check on films. For about 55 bulk oxide glasses at room temperature, it gave a median 0.8 of the measured value, and 0.65 to 1.1 for eight in ten. About a quarter of those were measured as diffusivities, which we multiplied by our own heat capacities. For 19 oxide and nitride films the median was 0.8 too, but that range was 0.5 to 1.6, and it predicted the changes between one laboratory's films no better than assuming none. In–Zn and In–Ga–Zn oxides read 0.45 to 0.75, and no oxide of Hf or Zr could be checked. Other temperatures are nearly unchecked, and the cold values can be much lower still, as Si₃N₄'s was at 100 K.", "at_300_k_w_per_m_k": 0.968, "along_x_y_and_z_at_300_k_w_per_m_k": [0.988, 0.866, 1.05], "by_temperature_w_per_m_k": {"100 K": 0.482, "150 K": 0.67, "200 K": 0.801, "250 K": 0.897, "300 K": 0.968, "400 K": 1.07, "500 K": 1.13, "600 K": 1.17}}, "dielectric_response": {"method": "Perturbation theory in r²SCAN+rVV10 by our DFT code, on a shifted 2×2×2 mesh, with the ions' part from the harmonic modes at Γ. One soft mode can dominate that part in a cell.", "known_error": "These weren't themselves checked against measurements. In 356 oxide cells both constants were a median 2% above those of a method in VASP, whose static constant erred by about 25% against measured oxides. That one was 1.6 to 1.8 times too high for five of nine films with much La or Zr, and only 0.4 to 0.6 of the four highest measured constants, those of Nb₂O₅, SrTa₂O₆, LaLuO₃ and a bismuth borate.", "electronic_dielectric_constant": 2.36, "static_dielectric_constant": 5.08, "mean_born_charges_e": {"Al": 2.85, "O": -1.62, "P": 3.6, "Si": 3.27}}, "run_times": ["r²SCAN+rVV10 relaxation, perturbation theory with a field and Allen–Feldman sums in our DFT code (102 atoms): 399 s on 16 vCPUs (AMD EPYC)."]}